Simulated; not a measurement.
{"film": "hydrogenated amorphous silicon carbide (SiC:H) with 42% H", "gas": "HBr", "bond": "Si–Si", "reaction": "Si–Si + HBr → Si–Br + H–Si", "method": "Plane-wave PAW DFT in VASP 6.6.1, at Γ, in fixed periodic cells with one molecule and no spin. The learned potential PET-MAD, with D3(BJ), proposed paths from each bond's roomiest sides, chose the bonds that DFT repeats, and chose the optimiser's steps. r²SCAN+rVV10 converged every minimum and saddle on its own forces at 400 eV, and relaxed down both sides of each saddle. Vibrations, and the energies that an outcome or a doubt quotes, are also at those settings. The other energies are single points at those structures, at 600 eV and with harder PAW datasets for most non-metals, in r²SCAN+rVV10, r²SCAN, rev-vdW-DF2 and PBE0-D3(BJ), of which the last three may prefer other structures. The top and the products were also tried as a triplet and with opposed spins, in r²SCAN+rVV10.", "cells": "The film is modelled by 5 periodic cells, with no surface, which were chosen from 12 for a low energy and a wide gap. Each was built from chosen groups, with no dangling bond, by Wooten, Winer and Weaire's bond switching on our own rough springs, at a chosen 1.95 g/cm³, so its chemistry is assumed, and a deposited film has more defects. The learned potential PET-MAD-S 1.6 then relaxed each, with or without a brief anneal, and kept whichever of 70 or more local disturbances lowered it, and r²SCAN+rVV10 relaxed it to zero stress. This record uses 5 of them, with their atoms relaxed again in VASP.", "atoms_in_a_cell": {"Si": 40, "C": 44, "H": 60}, "check_against_measurements": "These reactions missed our check against the literature, which is thin, and covers only H₂O and H₂ at Si–O, Ge–O, Si–Si and Si–N. With zero-point energies, r²SCAN+rVV10's lowest energies of reaction were 0.5 to 1.6 eV under four measured enthalpies, in silica, a sodium silicate and amorphous silicon, with one sign right. That mean error of 1.1 eV, or 530% of their size, misses both our first mark of 35% and the looser 0.3 eV that replaced it. Looking afterwards, we found each measured value between our lowest and typical ones, so these quickly made cells' most strained bonds are probably weaker than those that such measurements see. Only two of three measured orders were right, as H₂ came out harder to free from silicon than from its nitride. Two barriers met their mark of 25% on average, which says little: H₂'s release from silicon was 36% too high, and SiO₂'s typical barrier for H₂O matched a value that a model only extrapolates from the growth of cracks.", "known_errors": "In 14 such reactions of small molecules, all four functionals put the top too low against CCSD(T), by 0.16 to 0.23 eV on average (12 to 18%). So their agreement doesn't bound the error, and a rate may be 10³ to 10⁴ times too high at 25 °C, though tunnelling would raise the true one. Their energies of reaction were 0.03 to 0.05 eV off (4 to 8%). At 26 bonds in films, none of them a sulphide or selenide, our second DFT code agreed in r²SCAN+rVV10 to about 0.01 eV (1 to 2%). So did a 2×2×2 mesh, but for In₂O₃ and silicon's Si–Si, where it was 0.05 to 0.08 eV higher (3 to 13%). The search can miss the molecule's lowest pose near a bond, which leaves a barrier too low. The rest is by the learned potential. In a cell twice as wide, tops moved by 0.05 eV on average (3%) and products by 0.08 eV (13%), mostly down. The choice of random bonds leaves a typical value unsure by about 0.2 eV (11% of a top, and 27% of an energy of reaction), and a lowest value depends on these cells' few most strained bonds. In eight cases of silicon's compounds with no metal, a search with twice the effort moved no lowest or median top or energy of reaction by over 0.07 eV (7% of their mean size).", "definitions": "The molecule H–Y splits across one of the film's bonds M–X, to give M–Y and X–H. Here M is Si, X is Si, and Y is the molecule's Br. Energies over the free gas include the strain of making room in a cell of fixed volume, which a surface would spare, and which can outweigh the bonds' own energies in a dense film or for a large molecule. The molecule reacts alone, inside the film. A second molecule, a surface, a charge or a radical can lower the barrier greatly. Other reactions, as where H goes to an atom that isn't bonded to M, weren't searched, and may be easier or end lower. These products too may lie lower once they have moved further apart. The top is the path's highest saddle, and the barrier counts from the lowest minimum found before it, which is usually the intact molecule near the bond or bound to M. Its way through the film to that minimum isn't included, and may be the slower step. The potential also proposed other forms of the molecule and of the products near the path's two ends, and the ways between those and the path weren't followed. The energy of reaction is that of the products' lowest form found. Where the film relaxed lower once the gas was taken away, energies count from that. Rates are for one bond, by harmonic transition-state theory, with no tunnelling or back reaction. Only the molecule, M, X and X's own H vibrate, none more softly than 60 cm⁻¹. A prefactor goes with the barrier as given, and so holds the zero-point term. The rate at 1 bar is the rate once there times the chance that a molecule is there, in equilibrium with an ideal gas, and free energies have each gas at 1 bar. The film needn't last at these temperatures.", "search": "The cells have 40 such bonds, counting each from both ends. The potential searched 40 at random. At the random ones it found products that didn't last at 18, other bonds reacting too or instead at 12, a saddle at 6, no path at 3 and the molecule splitting at another bond first at 1. Those counts aren't DFT's.", "summary_eV": {"the lowest top over the free gas": {"r²SCAN+rVV10": 1.25, "r²SCAN": 1.61, "rev-vdW-DF2": 1.24, "PBE0-D3(BJ)": 1.25}, "the barrier at the bond with the lowest top": {"r²SCAN+rVV10": 0.84, "r²SCAN": 0.87, "rev-vdW-DF2": 0.71, "PBE0-D3(BJ)": 1.03}, "the lowest energy of reaction": {"r²SCAN+rVV10": -0.41, "r²SCAN": -0.08, "rev-vdW-DF2": -0.32, "PBE0-D3(BJ)": -0.5}, "a typical top over the free gas": {"r²SCAN+rVV10": 1.79, "r²SCAN": 2.15, "rev-vdW-DF2": 1.74, "PBE0-D3(BJ)": 1.71, "note": "It's over 3 bonds. The potential found a path of this reaction's own at only 6 of 40 random bonds."}, "a typical barrier": {"r²SCAN+rVV10": 1.35, "r²SCAN": 1.37, "rev-vdW-DF2": 1.24, "PBE0-D3(BJ)": 1.45, "note": "It's over 3 bonds. The potential found a path of this reaction's own at only 6 of 40 random bonds."}, "a typical energy of reaction": {"r²SCAN+rVV10": 0.53, "r²SCAN": 0.85, "rev-vdW-DF2": 0.61, "PBE0-D3(BJ)": 0.38, "note": "It's over 3 bonds. The potential found a path of this reaction's own at only 6 of 40 random bonds."}}, "methods_agree_on": {"the sign of the lowest energy of reaction": true, "the sign of a typical energy of reaction": true, "the order of the bonds' tops": true, "the order of their energies of reaction": true}, "bonds": [{"cell": 3, "atoms_M_and_X": [10, 2], "chosen_for": "a low top and low products", "no_result": "r²SCAN+rVV10 gave no result here. The products fell back."}, {"cell": 5, "atoms_M_and_X": [20, 22], "chosen_for": "a low top, low products and being typical", "outcome": "The path has one saddle. The barrier counts from another minimum of the molecule's, which lies 0.32 eV under the path's start.", "over_the_free_gas_and_the_bare_film_eV": {"before the top": {"r²SCAN+rVV10": 0.41, "r²SCAN": 0.74, "rev-vdW-DF2": 0.52, "PBE0-D3(BJ)": 0.21}, "top": {"r²SCAN+rVV10": 1.25, "r²SCAN": 1.61, "rev-vdW-DF2": 1.24, "PBE0-D3(BJ)": 1.25}, "products": {"r²SCAN+rVV10": -0.41, "r²SCAN": -0.08, "rev-vdW-DF2": -0.32, "PBE0-D3(BJ)": -0.5}}, "barrier_eV": {"r²SCAN+rVV10": 0.84, "r²SCAN": 0.87, "rev-vdW-DF2": 0.71, "PBE0-D3(BJ)": 1.03}, "r²SCAN+rVV10": {"zero-point_energies_to_add_eV": {"before the top": 0.05, "top": -0.03, "products": 0.11}, "top's_imaginary_wavenumber_with_the_rest_of_the_film_held_per_cm": 743, "bare_film": {"M's_neighbours_Å": "C 1.86, C 1.88, Si 2.28, Si 2.39", "X's_neighbours_Å": "H 1.49, C 1.83, C 1.91, Si 2.39", "angles_at_X_from_M_degrees": [98, 116, 116], "distances_Å": {"M–X": 2.39}, "Bader_charges": {"M": 1.65, "X": 2.0}, "gap_at_Γ_eV": {"r²SCAN+rVV10": 2.84, "PBE0-D3(BJ)": 4.35}}, "before the top": {"distances_Å": {"M–X": 2.38, "M–Y": 4.91, "Y–H": 1.48, "X–H": 6.24}, "Bader_charges": {"M": 1.58, "X": 1.99, "Y": -0.29, "H": 0.22}, "Y's_neighbours_Å": "H 1.48", "gap_at_Γ_eV": {"r²SCAN+rVV10": 2.74, "PBE0-D3(BJ)": 4.24}}, "top": {"distances_Å": {"M–X": 2.73, "M–Y": 3.05, "Y–H": 1.8, "X–H": 2.21}, "Bader_charges": {"M": 1.37, "X": 2.23, "Y": -0.43, "H": -0.18}, "gap_at_Γ_eV": {"r²SCAN+rVV10": 2.5, "PBE0-D3(BJ)": 3.97}}, "products": {"distances_Å": {"M–X": 3.62, "M–Y": 2.28, "Y–H": 2.58, "X–H": 1.47}, "Bader_charges": {"M": 1.82, "X": 2.72, "Y": -0.68, "H": -0.68}, "Y's_neighbours_Å": "Si 2.28", "gap_at_Γ_eV": {"r²SCAN+rVV10": 2.85, "PBE0-D3(BJ)": 4.35}}, "atoms_about_M_at_the_top_Å": "Si(M) 0.00 0.00 0.00; H(H) 0.29 1.66 0.53; C 0.35 -1.09 -1.45; C -1.88 -0.01 -0.01; Si 0.83 -1.28 1.69; H -2.14 -1.06 0.17; H -0.25 -0.73 -2.30; H 0.02 -2.11 -1.24; H -2.25 0.25 -1.00; H -2.36 0.60 0.75; Si(X) 1.99 1.64 -0.89; H -0.68 -2.89 0.38; Br(Y) -0.58 2.24 2.00; Si 2.08 -1.01 -2.13; H 1.85 2.00 1.69; H -2.06 2.34 -0.99; C 2.05 0.87 -2.54; H 1.10 1.00 -3.07; H 1.63 3.08 -0.84; H -0.66 3.08 -1.73; C 3.73 1.29 -0.22; H -2.41 0.74 3.30; C 2.46 2.89 1.90; H -3.15 2.46 1.42; H 1.81 3.75 1.78; H -0.66 4.51 0.97; Si 3.97 2.80 0.85; H -0.08 1.52 4.86", "rates": {"25 °C": {"log10_prefactor_per_s": 13.8, "log10_rate_once_there_per_s": -0.4, "log10_rate_at_1_bar_per_s": -15.6, "its_range_over_the_methods": [-21.7, -15.4], "free_energy_of_reaction_eV": 0.16}, "400 °C": {"log10_prefactor_per_s": 13.3, "log10_rate_once_there_per_s": 7.1, "log10_rate_at_1_bar_per_s": -4.0, "its_range_over_the_methods": [-6.7, -3.9], "free_energy_of_reaction_eV": 0.76}, "900 °C": {"log10_prefactor_per_s": 13.2, "log10_rate_once_there_per_s": 9.6, "log10_rate_at_1_bar_per_s": 0.2, "its_range_over_the_methods": [-1.3, 0.2], "free_energy_of_reaction_eV": 1.54}}}}, {"cell": 5, "atoms_M_and_X": [20, 34], "chosen_for": "a low top and being typical", "no_result": "r²SCAN+rVV10 gave no result here. The products fell back."}, {"cell": 5, "atoms_M_and_X": [22, 20], "chosen_for": "being typical", "outcome": "The path has 2 saddles. The barrier counts from another minimum of the molecule's, which lies 0.07 eV under the path's start.", "over_the_free_gas_and_the_bare_film_eV": {"before the top": {"r²SCAN+rVV10": 0.54, "r²SCAN": 0.9, "rev-vdW-DF2": 0.54, "PBE0-D3(BJ)": 0.35}, "top": {"r²SCAN+rVV10": 2.38, "r²SCAN": 2.73, "rev-vdW-DF2": 2.29, "PBE0-D3(BJ)": 2.22}, "products": {"r²SCAN+rVV10": 1.17, "r²SCAN": 1.49, "rev-vdW-DF2": 1.23, "PBE0-D3(BJ)": 1.03}}, "barrier_eV": {"r²SCAN+rVV10": 1.84, "r²SCAN": 1.84, "rev-vdW-DF2": 1.76, "PBE0-D3(BJ)": 1.87}, "r²SCAN+rVV10": {"zero-point_energies_to_add_eV": {"before the top": 0.06, "top": -0.02, "products": 0.1}, "top's_imaginary_wavenumber_with_the_rest_of_the_film_held_per_cm": 850, "each_step's_start,_saddle_and_end_over_the_path's_start,_at_the_search's_settings,_eV": [[0.0, 1.77, 0.12], [0.12, 1.06, 0.56]], "bare_film": {"M's_neighbours_Å": "H 1.49, C 1.83, C 1.91, Si 2.39", "X's_neighbours_Å": "C 1.86, C 1.88, Si 2.28, Si 2.39", "angles_at_X_from_M_degrees": [95, 115, 130], "distances_Å": {"M–X": 2.39}, "Bader_charges": {"M": 2.0, "X": 1.65}, "gap_at_Γ_eV": {"r²SCAN+rVV10": 2.84, "PBE0-D3(BJ)": 4.35}}, "before the top": {"distances_Å": {"M–X": 2.38, "M–Y": 4.36, "Y–H": 1.44, "X–H": 7.16}, "Bader_charges": {"M": 2.02, "X": 1.6, "Y": -0.14, "H": 0.14}, "Y's_neighbours_Å": "H 1.44", "gap_at_Γ_eV": {"r²SCAN+rVV10": 2.86, "PBE0-D3(BJ)": 4.37}}, "top": {"distances_Å": {"M–X": 2.56, "M–Y": 2.99, "Y–H": 1.91, "X–H": 2.01}, "Bader_charges": {"M": 2.34, "X": 1.39, "Y": -0.44, "H": -0.18}, "gap_at_Γ_eV": {"r²SCAN+rVV10": 2.36, "PBE0-D3(BJ)": 3.79}}, "products": {"distances_Å": {"M–X": 3.67, "M–Y": 2.23, "Y–H": 2.53, "X–H": 1.47}, "Bader_charges": {"M": 2.65, "X": 2.14, "Y": -0.66, "H": -0.68}, "Y's_neighbours_Å": "Si 2.23", "gap_at_Γ_eV": {"r²SCAN+rVV10": 3.03, "PBE0-D3(BJ)": 4.54}}, "atoms_about_M_at_the_top_Å": "Si(M) 0.00 0.00 0.00; H 0.18 1.45 0.12; C -0.11 -0.78 -1.62; H(H) -1.73 0.58 0.15; C 1.58 -0.46 0.80; H -1.08 -0.51 -2.07; Si(X) -2.04 -1.27 0.89; Si 1.53 1.15 1.79; H -0.65 0.24 2.61; Si -0.23 -2.62 -1.19; Si 1.18 -0.05 -2.73; Br(Y) -1.81 2.26 -0.75; C -2.00 -2.45 -0.54; H 0.57 2.99 -1.40; H -2.52 -2.05 -1.42; H -3.76 0.64 -0.57; Si -1.36 -2.80 2.52; C -3.80 -0.86 1.37; H -2.49 -3.39 -0.29; H -3.97 0.17 1.68; H -3.31 2.11 1.91; H -4.41 -1.09 0.50; H -2.45 2.16 -3.51; C -4.56 1.27 -0.97; H -4.09 -1.53 2.18; Si -4.62 2.95 -0.06; H -3.04 4.82 -0.42", "rates": {"25 °C": {"log10_prefactor_per_s": 13.8, "log10_rate_once_there_per_s": -17.3, "log10_rate_at_1_bar_per_s": -34.8, "its_range_over_the_methods": [-40.8, -32.1], "free_energy_of_reaction_eV": 1.73}, "400 °C": {"log10_prefactor_per_s": 13.2, "log10_rate_once_there_per_s": -0.5, "log10_rate_at_1_bar_per_s": -12.5, "its_range_over_the_methods": [-15.1, -11.3], "free_energy_of_reaction_eV": 2.35}, "900 °C": {"log10_prefactor_per_s": 13.1, "log10_rate_once_there_per_s": 5.2, "log10_rate_at_1_bar_per_s": -4.7, "its_range_over_the_methods": [-6.2, -4.0], "free_energy_of_reaction_eV": 3.14}}}}, {"cell": 5, "atoms_M_and_X": [24, 5], "chosen_for": "being typical", "outcome": "The path has 2 saddles.", "over_the_free_gas_and_the_bare_film_eV": {"before the top": {"r²SCAN+rVV10": 0.38, "r²SCAN": 0.7, "rev-vdW-DF2": 0.44, "PBE0-D3(BJ)": 0.21}, "top": {"r²SCAN+rVV10": 1.75, "r²SCAN": 2.09, "rev-vdW-DF2": 1.7, "PBE0-D3(BJ)": 1.66}, "products": {"r²SCAN+rVV10": 0.82, "r²SCAN": 1.14, "rev-vdW-DF2": 0.92, "PBE0-D3(BJ)": 0.6}}, "barrier_eV": {"r²SCAN+rVV10": 1.38, "r²SCAN": 1.39, "rev-vdW-DF2": 1.26, "PBE0-D3(BJ)": 1.45}, "r²SCAN+rVV10": {"zero-point_energies_to_add_eV": {"before the top": 0.05, "top": -0.01, "products": 0.1}, "top's_imaginary_wavenumber_with_the_rest_of_the_film_held_per_cm": 841, "each_step's_start,_saddle_and_end_over_the_path's_start,_at_the_search's_settings,_eV": [[0.0, 1.37, 0.84], [0.84, 1.09, 0.44]], "bare_film": {"M's_neighbours_Å": "H 1.49, C 1.86, C 1.86, Si 2.31", "X's_neighbours_Å": "C 1.88, C 1.88, Si 2.29, Si 2.31", "angles_at_X_from_M_degrees": [103, 113, 114], "distances_Å": {"M–X": 2.31}, "Bader_charges": {"M": 2.11, "X": 1.54}, "gap_at_Γ_eV": {"r²SCAN+rVV10": 2.84, "PBE0-D3(BJ)": 4.35}}, "before the top": {"distances_Å": {"M–X": 2.3, "M–Y": 3.65, "Y–H": 1.46, "X–H": 3.89}, "Bader_charges": {"M": 1.89, "X": 1.69, "Y": -0.21, "H": 0.18}, "Y's_neighbours_Å": "H 1.46", "gap_at_Γ_eV": {"r²SCAN+rVV10": 2.79, "PBE0-D3(BJ)": 4.3}}, "top": {"distances_Å": {"M–X": 2.52, "M–Y": 2.96, "Y–H": 2.0, "X–H": 2.01}, "Bader_charges": {"M": 2.45, "X": 1.59, "Y": -0.47, "H": -0.4}, "other_bonds_changed": {"made": {"Si(M)–H(H)": 1}}, "gap_at_Γ_eV": {"r²SCAN+rVV10": 2.33, "PBE0-D3(BJ)": 3.81}}, "products": {"distances_Å": {"M–X": 3.51, "M–Y": 2.2, "Y–H": 3.07, "X–H": 1.46}, "Bader_charges": {"M": 2.72, "X": 2.24, "Y": -0.69, "H": -0.68}, "Y's_neighbours_Å": "Si 2.20", "gap_at_Γ_eV": {"r²SCAN+rVV10": 2.83, "PBE0-D3(BJ)": 4.35}}, "atoms_about_M_at_the_top_Å": "Si(M) 0.00 0.00 0.00; H -1.00 -0.40 0.99; H(H) -0.28 1.61 0.42; C -0.40 0.26 -1.78; C 1.20 -1.42 0.02; H -0.94 -0.65 -2.08; H 1.80 -1.37 -0.90; H -1.09 1.08 -1.91; Si(X) 1.72 1.78 0.45; H 0.16 0.00 2.87; Si 0.08 -2.92 -0.18; H 2.30 0.14 -1.82; Br(Y) -2.25 1.91 0.19; H -3.13 -0.74 -0.72; H 0.99 1.71 2.82; C 1.94 1.89 2.30; H -0.71 3.46 1.16; C 1.61 3.38 -0.47; Si 3.83 0.86 0.15; H -1.36 2.80 -2.40; Si 0.35 4.34 0.69; H -3.71 1.71 2.18; H 4.61 1.84 0.92; Si 2.39 3.62 2.72; H -2.66 4.46 -0.79; H -5.17 2.34 -0.19", "rates": {"25 °C": {"log10_prefactor_per_s": 13.7, "log10_rate_once_there_per_s": -9.6, "log10_rate_at_1_bar_per_s": -24.4, "its_range_over_the_methods": [-30.2, -22.9], "free_energy_of_reaction_eV": 1.39}, "400 °C": {"log10_prefactor_per_s": 13.3, "log10_rate_once_there_per_s": 3.0, "log10_rate_at_1_bar_per_s": -7.9, "its_range_over_the_methods": [-10.4, -7.2], "free_energy_of_reaction_eV": 1.99}, "900 °C": {"log10_prefactor_per_s": 13.1, "log10_rate_once_there_per_s": 7.2, "log10_rate_at_1_bar_per_s": -2.1, "its_range_over_the_methods": [-3.5, -1.7], "free_energy_of_reaction_eV": 2.77}}}}], "run_times": ["r²SCAN+rVV10 relaxation of the film alone, in VASP, 5 runs (144 atoms): 176 to 213 s each on 16 vCPUs (AMD EPYC, Intel Xeon).", "a search for the reaction's paths with the learned potential PET-MAD and D3(BJ), 5 runs (146 atoms): 2,201 to 5,436 s each on 8 vCPUs (AMD EPYC, Intel Xeon).", "r²SCAN+rVV10 search for the saddle and its two sides, in VASP, with the learned potential PET-MAD choosing the steps, 5 runs (146 atoms): 1,944 to 9,825 s each on 16 vCPUs (AMD EPYC, Intel Xeon).", "r²SCAN+rVV10 relaxation of the products, in VASP, with the learned potential PET-MAD choosing the steps, 5 runs (146 atoms): 184 to 1,056 s each on 16 vCPUs (AMD EPYC, Intel Xeon).", "single points in r²SCAN+rVV10, then rev-vdW-DF2, then r²SCAN, then PBE0-D3(BJ), in VASP, 11 runs (2 to 146 atoms): 338 to 1,086 s each on 16 vCPUs (AMD EPYC, Intel Xeon).", "r²SCAN+rVV10 vibrations of the reacting atoms, by finite differences, in VASP, 12 runs (144 to 146 atoms): 486 to 1,876 s each on 16 vCPUs (AMD EPYC, Intel Xeon).", "r²SCAN+rVV10 single points with no spin, opposed spins and as a triplet, in VASP, 6 runs (146 atoms): 424 to 543 s each on 16 vCPUs (AMD EPYC, Intel Xeon).", "r²SCAN+rVV10 relaxation of the film once the gas is taken out, in VASP, with the learned potential PET-MAD choosing the steps, 3 runs (144 atoms): 222 to 603 s each on 16 vCPUs (AMD EPYC, Intel Xeon).", "r²SCAN+rVV10 relaxation and vibrations of the free gas, in VASP (2 atoms): 370 s on 16 vCPUs (AMD EPYC)."]}